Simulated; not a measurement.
{"formula": "Li3Pa3USe8", "space_group": "R-3m", "property": "Bader charges", "method": {"name": "r²SCAN, with Bader's analysis of the density", "program": "our DFT code", "known_error": "In our tests on over 100 crystals, our DFT code's and VASP's mean charges of an element differed by 0.01 e in the median, and by about 0.3 e at most, in perchlorates, where our DFT code's match a calculation with all the electrons."}, "notes": ["Sites are numbered by element in the order of the structure's list, and are given only where an element's atoms differ by 0.05 e or more.", "A Bader charge is not an oxidation state: in a salt it's usually smaller, and in an alloy it also counts how the atoms share the space.", "Our own script averages the atoms' charges, and gives any maximum of the density on a bond between two like atoms of a non-metal or metalloid to those atoms.", "Electrons between the atoms, as in an electride, count as an atom's unless the density has a maximum there.", "The values leave out spin–orbit coupling.", "The remaining notes are on the crystal's structure and ground state.", "Few compounds of Pa have been made, so a missing competing phase is likelier than usual.", "A partly filled 5f shell has several states in r²SCAN, and a calculation can end in one that is up to 0.1 eV per atom above the lowest, with another gap and another ranking of the magnetic orders.", "The ground state's moments on protactinium and uranium are the spins alone, without the orbital moments that spin–orbit coupling brings. The real moments on protactinium and uranium, and their order, may be quite different, or they may vanish.", "r²SCAN puts the filled 5f levels of protactinium and uranium too high and the empty ones too low, which can close a gap, and then makes its magnetic order unreliable.", "r²SCAN can give a metal moments that are too large, or that the real one lacks, and can choose the wrong order."], "structure": {"cell": {"a": 8.193, "c": 19.789}, "sites": [["Li", "9d", 0.5, 0, 0.5], ["Pa", "9e", 0.5, 0, 0], ["U", "3a", 0, 0, 0], ["Se", "6c", 0, 0, 0.2466], ["Se", "18h", 0.1662, 0.8338, 0.5815]], "relaxed_in": "r²SCAN", "starting_structure": "a calculated one from the Alexandria database"}, "values": {"mean_charges_e": {"Li": 0.91, "Pa": 1.92, "U": 1.81, "Se": -1.29}, "charges_of_unlike_sites_e": {"Se1": -1.35, "Se2": -1.26}, "mean_basin_volumes_Å3": {"Li": 4.1, "Pa": 22.2, "U": 21.5, "Se": 35.3}}, "ground_state": {"method": "r²SCAN", "program": "our DFT code", "energy_above_hull_meV_per_atom": 50, "magnetic_order": "ferromagnetic"}, "notes_on_the_results": {"notes": ["The remaining notes are on the crystal's structure and ground state.", "Spin–orbit coupling takes the ground state's density of states at the Fermi level from 0.37 to 0.46 per eV per atom."]}, "run_times": {"this_property": ["Our DFT code, r²SCAN single point with Bader charges (15 atoms, 6×6×6 k-mesh, spin-polarised): 2.3 min on 16 vCPUs (Intel Xeon)."]}}